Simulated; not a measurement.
{"series": "on several surfaces: first Si(OEt)₄ binds at X–H and loses OEt as EtOH; and in this step H₂O replaces the grafted group's OEt with OH, releasing EtOH", "what_changes": "the surface", "about": "These values are gathered from the members' own records, and the series may have further members that aren't given here. A pair of members is compared in the methods that have both. The methods disagree on it if two put it in opposite orders, each by more than any stated margin, and it's otherwise too close to tell if one is within that margin. Signs are counted likewise. A percentage is null where the mean size is within the margin. Agreement between methods doesn't show that they're right.", "quantities": [{"quantity": "the barrier from the lowest earlier minimum on the surface to the saddle, in eV", "methods_and_checks": [{"for": ["amorphous InGaZnO₄ with 6.9 OH per nm²", "hydroxylated monoclinic HfO₂(-111), with 2.3 terminal OH and 2.3 bridging OH per nm²"], "about": "Plane-wave PAW DFT on slabs in the DFT code, with no zero-point terms. A learned potential proposed the structures, r²SCAN+rVV10 converged them, and any other method is a single point on those. This sort of step missed our check against measurements. Against 4 measured apparent activation energies, of silanes with silica's OH and of water with Al–CH₃, with zero-point terms added, r²SCAN+rVV10 was off by 0.27 eV on average (31% of their mean size), and too low in 2. On the same structures the error was 0.26 eV (30%) in HSE06-D3(BJ), 0.28 eV (33%) in rev-vdW-DF2, 0.48 eV (56%) in RPBE. Of 5 differences over 0.3 eV between those cases, r²SCAN+rVV10 had the right sign in 3, and was off by 0.45 eV (55%) on average. One reference was measured in supercritical CO₂, and one is our slope through two measured rates. No barrier of a metal precursor, or on a nitride, was checked. As a rough test of energies, one molecule's ligand exchanges in r²SCAN+rVV10 released this share of a whole cycle's measured heat, which includes the film's condensation: 72% for Al₂O₃. RPBE has no dispersion term, so can put a state that dispersion binds, as it does a large adsorbed molecule, far too high. The methods' agreement is therefore also counted without it."}, {"for": ["amorphous SiO₂ with 4.1 OH per nm²", "α-cristobalite SiO₂(101) with 4.9 single silanols per nm²"], "about": "Plane-wave PAW DFT on slabs in the DFT code, with no zero-point terms. A learned potential proposed the structures, r²SCAN+rVV10 converged them, and any other method is a single point on those. This sort of step missed our check against measurements. Against 4 measured apparent activation energies, of silanes with silica's OH and of water with Al–CH₃, with zero-point terms added, r²SCAN+rVV10 was off by 0.27 eV on average (31% of their mean size), and too low in 2. On the same structures the error was 0.26 eV (30%) in HSE06-D3(BJ), 0.28 eV (33%) in rev-vdW-DF2, 0.48 eV (56%) in RPBE. Of 5 differences over 0.3 eV between those cases, r²SCAN+rVV10 had the right sign in 3, and was off by 0.45 eV (55%) on average. One reference was measured in supercritical CO₂, and one is our slope through two measured rates. No barrier of a metal precursor, or on a nitride, was checked. As a rough test of energies, one molecule's ligand exchanges in r²SCAN+rVV10 released this share of a whole cycle's measured heat, which includes the film's condensation: 72% for Al₂O₃. RPBE has no dispersion term, so can put a state that dispersion binds, as it does a large adsorbed molecule, far too high. The methods' agreement is therefore also counted without it. A value “on a cluster” is a hybrid's on the slab, corrected to the named method on a cluster that is cut from it, and so isn't independent of that hybrid's."}], "members": [{"member": "amorphous InGaZnO₄ with 6.9 OH per nm²", "note": "Its own record lists a doubt. It counts from the gas bound at another site. It lies at whichever site of one amorphous patch its own search chose, so a difference from another member can be that of their sites.", "r²SCAN+rVV10": 1.38, "HSE06-D3(BJ)": 1.35, "rev-vdW-DF2": 1.28, "RPBE": 1.33, "ωB97M-V": 1.5}, {"member": "amorphous SiO₂ with 4.1 OH per nm²", "note": "Its own record lists a doubt. It lies at whichever site of one amorphous patch its own search chose, so a difference from another member can be that of their sites.", "r²SCAN+rVV10": 1.07, "CCSD(T) on a cluster": 1.29, "HSE06-D3(BJ)": 1.16, "rev-vdW-DF2": 1.06, "RPBE": 1.15, "ωB97M-V": 1.23}, {"member": "hydroxylated monoclinic HfO₂(-111), with 2.3 terminal OH and 2.3 bridging OH per nm²", "note": "Its own record lists a doubt. It counts from the gas bound at another site.", "r²SCAN+rVV10": 1.79, "HSE06-D3(BJ)": 1.81, "rev-vdW-DF2": 1.66, "RPBE": 1.51, "ωB97M-V": 1.98}, {"member": "α-cristobalite SiO₂(101) with 4.9 single silanols per nm²", "note": "Its own record lists a doubt.", "r²SCAN+rVV10": 1.24, "CCSD(T) on a cluster": 1.49, "HSE06-D3(BJ)": 1.42, "rev-vdW-DF2": 1.26, "RPBE": 1.65, "ωB97M-V": 1.43}], "agreement": {"margin": 0.03, "all methods but RPBE and CCSD(T) on a cluster": {"on_each_member's_sign": {"agree": 4, "disagree": 0}, "on_each_pair's_order": {"agree": 5, "disagree": 1}}, "all methods": {"on_each_member's_sign": {"agree": 4, "disagree": 0}, "on_each_pair's_order": {"agree": 4, "disagree": 2}}, "HSE06-D3(BJ) against r²SCAN+rVV10": {"on_each_member's_sign": {"agree": 4, "disagree": 0}, "on_each_pair's_order": {"agree": 5, "disagree": 1}, "mean_difference": 0.065, "mean_absolute_difference_as_percent_of_the_mean_size": 5.8, "mean_absolute_difference_in_changes_between_members_as_percent_of_their_mean_size": 30.4}, "rev-vdW-DF2 against r²SCAN+rVV10": {"on_each_member's_sign": {"agree": 4, "disagree": 0}, "on_each_pair's_order": {"agree": 5, "disagree": 0, "too_close_to_tell": 1}, "mean_difference": -0.055, "mean_absolute_difference_as_percent_of_the_mean_size": 4.7, "mean_absolute_difference_in_changes_between_members_as_percent_of_their_mean_size": 23.5}, "ωB97M-V against r²SCAN+rVV10": {"on_each_member's_sign": {"agree": 4, "disagree": 0}, "on_each_pair's_order": {"agree": 6, "disagree": 0}, "mean_difference": 0.165, "mean_absolute_difference_as_percent_of_the_mean_size": 12.0, "mean_absolute_difference_in_changes_between_members_as_percent_of_their_mean_size": 10.4}, "RPBE against r²SCAN+rVV10": {"on_each_member's_sign": {"agree": 4, "disagree": 0}, "on_each_pair's_order": {"agree": 4, "disagree": 2}, "mean_difference": 0.04, "mean_absolute_difference_as_percent_of_the_mean_size": 15.0, "mean_absolute_difference_in_changes_between_members_as_percent_of_their_mean_size": 95.7}, "CCSD(T) on a cluster against r²SCAN+rVV10": {"on_each_member's_sign": {"agree": 2, "disagree": 0}, "on_each_pair's_order": {"agree": 1, "disagree": 0}, "mean_difference": 0.235, "mean_absolute_difference_as_percent_of_the_mean_size": 20.3, "mean_absolute_difference_in_changes_between_members_as_percent_of_their_mean_size": 17.6}}}, {"quantity": "the largest rise on the whole way from the reactants to the products, any desorption included, in eV", "methods_and_checks": [{"for": ["amorphous InGaZnO₄ with 6.9 OH per nm²", "hydroxylated monoclinic HfO₂(-111), with 2.3 terminal OH and 2.3 bridging OH per nm²"], "about": "Plane-wave PAW DFT on slabs in the DFT code, with no zero-point terms. A learned potential proposed the structures, r²SCAN+rVV10 converged them, and any other method is a single point on those. This sort of step missed our check against measurements. Against 4 measured apparent activation energies, of silanes with silica's OH and of water with Al–CH₃, with zero-point terms added, r²SCAN+rVV10 was off by 0.27 eV on average (31% of their mean size), and too low in 2. On the same structures the error was 0.26 eV (30%) in HSE06-D3(BJ), 0.28 eV (33%) in rev-vdW-DF2, 0.48 eV (56%) in RPBE. Of 5 differences over 0.3 eV between those cases, r²SCAN+rVV10 had the right sign in 3, and was off by 0.45 eV (55%) on average. One reference was measured in supercritical CO₂, and one is our slope through two measured rates. No barrier of a metal precursor, or on a nitride, was checked. As a rough test of energies, one molecule's ligand exchanges in r²SCAN+rVV10 released this share of a whole cycle's measured heat, which includes the film's condensation: 72% for Al₂O₃. RPBE has no dispersion term, so can put a state that dispersion binds, as it does a large adsorbed molecule, far too high. The methods' agreement is therefore also counted without it."}, {"for": ["amorphous SiO₂ with 4.1 OH per nm²", "α-cristobalite SiO₂(101) with 4.9 single silanols per nm²"], "about": "Plane-wave PAW DFT on slabs in the DFT code, with no zero-point terms. A learned potential proposed the structures, r²SCAN+rVV10 converged them, and any other method is a single point on those. This sort of step missed our check against measurements. Against 4 measured apparent activation energies, of silanes with silica's OH and of water with Al–CH₃, with zero-point terms added, r²SCAN+rVV10 was off by 0.27 eV on average (31% of their mean size), and too low in 2. On the same structures the error was 0.26 eV (30%) in HSE06-D3(BJ), 0.28 eV (33%) in rev-vdW-DF2, 0.48 eV (56%) in RPBE. Of 5 differences over 0.3 eV between those cases, r²SCAN+rVV10 had the right sign in 3, and was off by 0.45 eV (55%) on average. One reference was measured in supercritical CO₂, and one is our slope through two measured rates. No barrier of a metal precursor, or on a nitride, was checked. As a rough test of energies, one molecule's ligand exchanges in r²SCAN+rVV10 released this share of a whole cycle's measured heat, which includes the film's condensation: 72% for Al₂O₃. RPBE has no dispersion term, so can put a state that dispersion binds, as it does a large adsorbed molecule, far too high. The methods' agreement is therefore also counted without it. A value “on a cluster” is a hybrid's on the slab, corrected to the named method on a cluster that is cut from it, and so isn't independent of that hybrid's."}], "members": [{"member": "amorphous InGaZnO₄ with 6.9 OH per nm²", "note": "Its own record lists a doubt. It counts from the gas bound at another site. It lies at whichever site of one amorphous patch its own search chose, so a difference from another member can be that of their sites.", "r²SCAN+rVV10": 1.38, "HSE06-D3(BJ)": 1.35, "rev-vdW-DF2": 1.28, "RPBE": 1.33, "ωB97M-V": 1.5}, {"member": "amorphous SiO₂ with 4.1 OH per nm²", "note": "Its own record lists a doubt. It lies at whichever site of one amorphous patch its own search chose, so a difference from another member can be that of their sites.", "r²SCAN+rVV10": 1.07, "CCSD(T) on a cluster": 1.29, "HSE06-D3(BJ)": 1.16, "rev-vdW-DF2": 1.06, "RPBE": 1.15, "ωB97M-V": 1.23}, {"member": "hydroxylated monoclinic HfO₂(-111), with 2.3 terminal OH and 2.3 bridging OH per nm²", "note": "Its own record lists a doubt. It counts from the gas bound at another site.", "r²SCAN+rVV10": 1.79, "HSE06-D3(BJ)": 1.81, "rev-vdW-DF2": 1.66, "RPBE": 1.51, "ωB97M-V": 1.98}, {"member": "α-cristobalite SiO₂(101) with 4.9 single silanols per nm²", "note": "Its own record lists a doubt.", "r²SCAN+rVV10": 1.24, "CCSD(T) on a cluster": 1.49, "HSE06-D3(BJ)": 1.42, "rev-vdW-DF2": 1.26, "RPBE": 1.65, "ωB97M-V": 1.43}], "agreement": {"margin": 0.03, "all methods but RPBE and CCSD(T) on a cluster": {"on_each_member's_sign": {"agree": 4, "disagree": 0}, "on_each_pair's_order": {"agree": 5, "disagree": 1}}, "all methods": {"on_each_member's_sign": {"agree": 4, "disagree": 0}, "on_each_pair's_order": {"agree": 4, "disagree": 2}}, "HSE06-D3(BJ) against r²SCAN+rVV10": {"on_each_member's_sign": {"agree": 4, "disagree": 0}, "on_each_pair's_order": {"agree": 5, "disagree": 1}, "mean_difference": 0.065, "mean_absolute_difference_as_percent_of_the_mean_size": 5.8, "mean_absolute_difference_in_changes_between_members_as_percent_of_their_mean_size": 30.4}, "rev-vdW-DF2 against r²SCAN+rVV10": {"on_each_member's_sign": {"agree": 4, "disagree": 0}, "on_each_pair's_order": {"agree": 5, "disagree": 0, "too_close_to_tell": 1}, "mean_difference": -0.055, "mean_absolute_difference_as_percent_of_the_mean_size": 4.7, "mean_absolute_difference_in_changes_between_members_as_percent_of_their_mean_size": 23.5}, "ωB97M-V against r²SCAN+rVV10": {"on_each_member's_sign": {"agree": 4, "disagree": 0}, "on_each_pair's_order": {"agree": 6, "disagree": 0}, "mean_difference": 0.165, "mean_absolute_difference_as_percent_of_the_mean_size": 12.0, "mean_absolute_difference_in_changes_between_members_as_percent_of_their_mean_size": 10.4}, "RPBE against r²SCAN+rVV10": {"on_each_member's_sign": {"agree": 4, "disagree": 0}, "on_each_pair's_order": {"agree": 4, "disagree": 2}, "mean_difference": 0.04, "mean_absolute_difference_as_percent_of_the_mean_size": 15.0, "mean_absolute_difference_in_changes_between_members_as_percent_of_their_mean_size": 95.7}, "CCSD(T) on a cluster against r²SCAN+rVV10": {"on_each_member's_sign": {"agree": 2, "disagree": 0}, "on_each_pair's_order": {"agree": 1, "disagree": 0}, "mean_difference": 0.235, "mean_absolute_difference_as_percent_of_the_mean_size": 20.3, "mean_absolute_difference_in_changes_between_members_as_percent_of_their_mean_size": 17.6}}}, {"quantity": "the saddle's energy from the gas, in eV", "methods_and_checks": [{"for": ["amorphous InGaZnO₄ with 6.9 OH per nm²", "hydroxylated monoclinic HfO₂(-111), with 2.3 terminal OH and 2.3 bridging OH per nm²"], "about": "Plane-wave PAW DFT on slabs in the DFT code, with no zero-point terms. A learned potential proposed the structures, r²SCAN+rVV10 converged them, and any other method is a single point on those. This sort of step missed our check against measurements. Against 4 measured apparent activation energies, of silanes with silica's OH and of water with Al–CH₃, with zero-point terms added, r²SCAN+rVV10 was off by 0.27 eV on average (31% of their mean size), and too low in 2. On the same structures the error was 0.26 eV (30%) in HSE06-D3(BJ), 0.28 eV (33%) in rev-vdW-DF2, 0.48 eV (56%) in RPBE. Of 5 differences over 0.3 eV between those cases, r²SCAN+rVV10 had the right sign in 3, and was off by 0.45 eV (55%) on average. One reference was measured in supercritical CO₂, and one is our slope through two measured rates. No barrier of a metal precursor, or on a nitride, was checked. As a rough test of energies, one molecule's ligand exchanges in r²SCAN+rVV10 released this share of a whole cycle's measured heat, which includes the film's condensation: 72% for Al₂O₃. RPBE has no dispersion term, so can put a state that dispersion binds, as it does a large adsorbed molecule, far too high. The methods' agreement is therefore also counted without it."}, {"for": ["amorphous SiO₂ with 4.1 OH per nm²", "α-cristobalite SiO₂(101) with 4.9 single silanols per nm²"], "about": "Plane-wave PAW DFT on slabs in the DFT code, with no zero-point terms. A learned potential proposed the structures, r²SCAN+rVV10 converged them, and any other method is a single point on those. This sort of step missed our check against measurements. Against 4 measured apparent activation energies, of silanes with silica's OH and of water with Al–CH₃, with zero-point terms added, r²SCAN+rVV10 was off by 0.27 eV on average (31% of their mean size), and too low in 2. On the same structures the error was 0.26 eV (30%) in HSE06-D3(BJ), 0.28 eV (33%) in rev-vdW-DF2, 0.48 eV (56%) in RPBE. Of 5 differences over 0.3 eV between those cases, r²SCAN+rVV10 had the right sign in 3, and was off by 0.45 eV (55%) on average. One reference was measured in supercritical CO₂, and one is our slope through two measured rates. No barrier of a metal precursor, or on a nitride, was checked. As a rough test of energies, one molecule's ligand exchanges in r²SCAN+rVV10 released this share of a whole cycle's measured heat, which includes the film's condensation: 72% for Al₂O₃. RPBE has no dispersion term, so can put a state that dispersion binds, as it does a large adsorbed molecule, far too high. The methods' agreement is therefore also counted without it. A value “on a cluster” is a hybrid's on the slab, corrected to the named method on a cluster that is cut from it, and so isn't independent of that hybrid's."}], "members": [{"member": "amorphous InGaZnO₄ with 6.9 OH per nm²", "note": "Its own record lists a doubt. It lies at whichever site of one amorphous patch its own search chose, so a difference from another member can be that of their sites.", "r²SCAN+rVV10": 0.36, "HSE06-D3(BJ)": 0.47, "rev-vdW-DF2": 0.45, "RPBE": 1.13, "ωB97M-V": 0.57}, {"member": "amorphous SiO₂ with 4.1 OH per nm²", "note": "Its own record lists a doubt. It lies at whichever site of one amorphous patch its own search chose, so a difference from another member can be that of their sites.", "r²SCAN+rVV10": 0.54, "CCSD(T) on a cluster": 0.82, "HSE06-D3(BJ)": 0.69, "rev-vdW-DF2": 0.6, "RPBE": 1.11, "ωB97M-V": 0.76}, {"member": "hydroxylated monoclinic HfO₂(-111), with 2.3 terminal OH and 2.3 bridging OH per nm²", "note": "Its own record lists a doubt.", "r²SCAN+rVV10": 0.4, "HSE06-D3(BJ)": 0.52, "rev-vdW-DF2": 0.45, "RPBE": 0.89, "ωB97M-V": 0.6}, {"member": "α-cristobalite SiO₂(101) with 4.9 single silanols per nm²", "note": "Its own record lists a doubt.", "r²SCAN+rVV10": 0.49, "CCSD(T) on a cluster": 0.82, "HSE06-D3(BJ)": 0.69, "rev-vdW-DF2": 0.56, "RPBE": 1.27, "ωB97M-V": 0.76}], "agreement": {"margin": 0.03, "all methods but RPBE and CCSD(T) on a cluster": {"on_each_member's_sign": {"agree": 4, "disagree": 0}, "on_each_pair's_order": {"agree": 4, "disagree": 0, "too_close_to_tell": 2}}, "all methods": {"on_each_member's_sign": {"agree": 4, "disagree": 0}, "on_each_pair's_order": {"agree": 3, "disagree": 2, "too_close_to_tell": 1}}, "HSE06-D3(BJ) against r²SCAN+rVV10": {"on_each_member's_sign": {"agree": 4, "disagree": 0}, "on_each_pair's_order": {"agree": 5, "disagree": 0, "too_close_to_tell": 1}, "mean_difference": 0.145, "mean_absolute_difference_as_percent_of_the_mean_size": 32.4, "mean_absolute_difference_in_changes_between_members_as_percent_of_their_mean_size": 47.6}, "rev-vdW-DF2 against r²SCAN+rVV10": {"on_each_member's_sign": {"agree": 4, "disagree": 0}, "on_each_pair's_order": {"agree": 5, "disagree": 0, "too_close_to_tell": 1}, "mean_difference": 0.0675, "mean_absolute_difference_as_percent_of_the_mean_size": 15.1, "mean_absolute_difference_in_changes_between_members_as_percent_of_their_mean_size": 20.6}, "ωB97M-V against r²SCAN+rVV10": {"on_each_member's_sign": {"agree": 4, "disagree": 0}, "on_each_pair's_order": {"agree": 4, "disagree": 0, "too_close_to_tell": 2}, "mean_difference": 0.225, "mean_absolute_difference_as_percent_of_the_mean_size": 50.3, "mean_absolute_difference_in_changes_between_members_as_percent_of_their_mean_size": 34.9}, "RPBE against r²SCAN+rVV10": {"on_each_member's_sign": {"agree": 4, "disagree": 0}, "on_each_pair's_order": {"agree": 3, "disagree": 2, "too_close_to_tell": 1}, "mean_difference": 0.652, "mean_absolute_difference_as_percent_of_the_mean_size": 145.8, "mean_absolute_difference_in_changes_between_members_as_percent_of_their_mean_size": 169.8}, "CCSD(T) on a cluster against r²SCAN+rVV10": {"on_each_member's_sign": {"agree": 2, "disagree": 0}, "on_each_pair's_order": {"agree": 0, "disagree": 0, "too_close_to_tell": 1}, "mean_difference": 0.305, "mean_absolute_difference_as_percent_of_the_mean_size": 59.2, "mean_absolute_difference_in_changes_between_members_as_percent_of_their_mean_size": 100.0}}}, {"quantity": "the adsorption energy, in eV", "methods_and_checks": [{"for": ["amorphous InGaZnO₄ with 6.9 OH per nm²", "hydroxylated monoclinic HfO₂(-111), with 2.3 terminal OH and 2.3 bridging OH per nm²"], "about": "Plane-wave PAW DFT on slabs in the DFT code, with no zero-point terms. A learned potential proposed the structures, r²SCAN+rVV10 converged them, and any other method is a single point on those. This sort of step missed our check against measurements. Against 4 measured apparent activation energies, of silanes with silica's OH and of water with Al–CH₃, with zero-point terms added, r²SCAN+rVV10 was off by 0.27 eV on average (31% of their mean size), and too low in 2. On the same structures the error was 0.26 eV (30%) in HSE06-D3(BJ), 0.28 eV (33%) in rev-vdW-DF2, 0.48 eV (56%) in RPBE. Of 5 differences over 0.3 eV between those cases, r²SCAN+rVV10 had the right sign in 3, and was off by 0.45 eV (55%) on average. One reference was measured in supercritical CO₂, and one is our slope through two measured rates. No barrier of a metal precursor, or on a nitride, was checked. As a rough test of energies, one molecule's ligand exchanges in r²SCAN+rVV10 released this share of a whole cycle's measured heat, which includes the film's condensation: 72% for Al₂O₃. RPBE has no dispersion term, so can put a state that dispersion binds, as it does a large adsorbed molecule, far too high. The methods' agreement is therefore also counted without it."}, {"for": ["amorphous SiO₂ with 4.1 OH per nm²", "α-cristobalite SiO₂(101) with 4.9 single silanols per nm²"], "about": "Plane-wave PAW DFT on slabs in the DFT code, with no zero-point terms. A learned potential proposed the structures, r²SCAN+rVV10 converged them, and any other method is a single point on those. This sort of step missed our check against measurements. Against 4 measured apparent activation energies, of silanes with silica's OH and of water with Al–CH₃, with zero-point terms added, r²SCAN+rVV10 was off by 0.27 eV on average (31% of their mean size), and too low in 2. On the same structures the error was 0.26 eV (30%) in HSE06-D3(BJ), 0.28 eV (33%) in rev-vdW-DF2, 0.48 eV (56%) in RPBE. Of 5 differences over 0.3 eV between those cases, r²SCAN+rVV10 had the right sign in 3, and was off by 0.45 eV (55%) on average. One reference was measured in supercritical CO₂, and one is our slope through two measured rates. No barrier of a metal precursor, or on a nitride, was checked. As a rough test of energies, one molecule's ligand exchanges in r²SCAN+rVV10 released this share of a whole cycle's measured heat, which includes the film's condensation: 72% for Al₂O₃. RPBE has no dispersion term, so can put a state that dispersion binds, as it does a large adsorbed molecule, far too high. The methods' agreement is therefore also counted without it. A value “on a cluster” is a hybrid's on the slab, corrected to the named method on a cluster that is cut from it, and so isn't independent of that hybrid's."}], "members": [{"member": "amorphous InGaZnO₄ with 6.9 OH per nm²", "note": "Its own record lists a doubt. It lies at whichever site of one amorphous patch its own search chose, so a difference from another member can be that of their sites.", "r²SCAN+rVV10": -1.02, "HSE06-D3(BJ)": -0.88, "rev-vdW-DF2": -0.83, "RPBE": -0.21, "ωB97M-V": -0.93}, {"member": "amorphous SiO₂ with 4.1 OH per nm²", "note": "Its own record lists a doubt. It lies at whichever site of one amorphous patch its own search chose, so a difference from another member can be that of their sites.", "r²SCAN+rVV10": -0.53, "CCSD(T) on a cluster": -0.47, "HSE06-D3(BJ)": -0.47, "rev-vdW-DF2": -0.46, "RPBE": -0.04, "ωB97M-V": -0.47}, {"member": "hydroxylated monoclinic HfO₂(-111), with 2.3 terminal OH and 2.3 bridging OH per nm²", "note": "Its own record lists a doubt.", "r²SCAN+rVV10": -1.39, "HSE06-D3(BJ)": -1.29, "rev-vdW-DF2": -1.21, "RPBE": -0.62, "ωB97M-V": -1.37}, {"member": "α-cristobalite SiO₂(101) with 4.9 single silanols per nm²", "note": "Its own record lists a doubt.", "r²SCAN+rVV10": -0.75, "CCSD(T) on a cluster": -0.67, "HSE06-D3(BJ)": -0.74, "rev-vdW-DF2": -0.7, "RPBE": -0.38, "ωB97M-V": -0.68}], "agreement": {"margin": 0.03, "all methods but RPBE and CCSD(T) on a cluster": {"on_each_member's_sign": {"agree": 4, "disagree": 0}, "on_each_pair's_order": {"agree": 6, "disagree": 0}}, "all methods": {"on_each_member's_sign": {"agree": 4, "disagree": 0}, "on_each_pair's_order": {"agree": 5, "disagree": 1}}, "HSE06-D3(BJ) against r²SCAN+rVV10": {"on_each_member's_sign": {"agree": 4, "disagree": 0}, "on_each_pair's_order": {"agree": 6, "disagree": 0}, "mean_difference": 0.0775, "mean_absolute_difference_as_percent_of_the_mean_size": 8.4, "mean_absolute_difference_in_changes_between_members_as_percent_of_their_mean_size": 15.1}, "rev-vdW-DF2 against r²SCAN+rVV10": {"on_each_member's_sign": {"agree": 4, "disagree": 0}, "on_each_pair's_order": {"agree": 6, "disagree": 0}, "mean_difference": 0.123, "mean_absolute_difference_as_percent_of_the_mean_size": 13.3, "mean_absolute_difference_in_changes_between_members_as_percent_of_their_mean_size": 18.6}, "ωB97M-V against r²SCAN+rVV10": {"on_each_member's_sign": {"agree": 4, "disagree": 0}, "on_each_pair's_order": {"agree": 6, "disagree": 0}, "mean_difference": 0.06, "mean_absolute_difference_as_percent_of_the_mean_size": 6.5, "mean_absolute_difference_in_changes_between_members_as_percent_of_their_mean_size": 7.7}, "RPBE against r²SCAN+rVV10": {"on_each_member's_sign": {"agree": 4, "disagree": 0}, "on_each_pair's_order": {"agree": 5, "disagree": 1}, "mean_difference": 0.61, "mean_absolute_difference_as_percent_of_the_mean_size": 66.1, "mean_absolute_difference_in_changes_between_members_as_percent_of_their_mean_size": 56.1}, "CCSD(T) on a cluster against r²SCAN+rVV10": {"on_each_member's_sign": {"agree": 2, "disagree": 0}, "on_each_pair's_order": {"agree": 1, "disagree": 0}, "mean_difference": 0.07, "mean_absolute_difference_as_percent_of_the_mean_size": 10.9, "mean_absolute_difference_in_changes_between_members_as_percent_of_their_mean_size": 9.1}}}, {"quantity": "the reaction energy, in eV", "methods_and_checks": [{"for": ["amorphous InGaZnO₄ with 6.9 OH per nm²", "hydroxylated monoclinic HfO₂(-111), with 2.3 terminal OH and 2.3 bridging OH per nm²"], "about": "Plane-wave PAW DFT on slabs in the DFT code, with no zero-point terms. A learned potential proposed the structures, r²SCAN+rVV10 converged them, and any other method is a single point on those. This sort of step missed our check against measurements. Against 4 measured apparent activation energies, of silanes with silica's OH and of water with Al–CH₃, with zero-point terms added, r²SCAN+rVV10 was off by 0.27 eV on average (31% of their mean size), and too low in 2. On the same structures the error was 0.26 eV (30%) in HSE06-D3(BJ), 0.28 eV (33%) in rev-vdW-DF2, 0.48 eV (56%) in RPBE. Of 5 differences over 0.3 eV between those cases, r²SCAN+rVV10 had the right sign in 3, and was off by 0.45 eV (55%) on average. One reference was measured in supercritical CO₂, and one is our slope through two measured rates. No barrier of a metal precursor, or on a nitride, was checked. As a rough test of energies, one molecule's ligand exchanges in r²SCAN+rVV10 released this share of a whole cycle's measured heat, which includes the film's condensation: 72% for Al₂O₃. RPBE has no dispersion term, so can put a state that dispersion binds, as it does a large adsorbed molecule, far too high. The methods' agreement is therefore also counted without it."}, {"for": ["amorphous SiO₂ with 4.1 OH per nm²", "α-cristobalite SiO₂(101) with 4.9 single silanols per nm²"], "about": "Plane-wave PAW DFT on slabs in the DFT code, with no zero-point terms. A learned potential proposed the structures, r²SCAN+rVV10 converged them, and any other method is a single point on those. This sort of step missed our check against measurements. Against 4 measured apparent activation energies, of silanes with silica's OH and of water with Al–CH₃, with zero-point terms added, r²SCAN+rVV10 was off by 0.27 eV on average (31% of their mean size), and too low in 2. On the same structures the error was 0.26 eV (30%) in HSE06-D3(BJ), 0.28 eV (33%) in rev-vdW-DF2, 0.48 eV (56%) in RPBE. Of 5 differences over 0.3 eV between those cases, r²SCAN+rVV10 had the right sign in 3, and was off by 0.45 eV (55%) on average. One reference was measured in supercritical CO₂, and one is our slope through two measured rates. No barrier of a metal precursor, or on a nitride, was checked. As a rough test of energies, one molecule's ligand exchanges in r²SCAN+rVV10 released this share of a whole cycle's measured heat, which includes the film's condensation: 72% for Al₂O₃. RPBE has no dispersion term, so can put a state that dispersion binds, as it does a large adsorbed molecule, far too high. The methods' agreement is therefore also counted without it. A value “on a cluster” is a hybrid's on the slab, corrected to the named method on a cluster that is cut from it, and so isn't independent of that hybrid's."}], "members": [{"member": "amorphous InGaZnO₄ with 6.9 OH per nm²", "note": "Its own record lists a doubt. It lies at whichever site of one amorphous patch its own search chose, so a difference from another member can be that of their sites.", "r²SCAN+rVV10": 0.08, "HSE06-D3(BJ)": 0.0, "rev-vdW-DF2": 0.0, "RPBE": -0.37, "ωB97M-V": 0.15}, {"member": "amorphous SiO₂ with 4.1 OH per nm²", "note": "Its own record lists a doubt. It lies at whichever site of one amorphous patch its own search chose, so a difference from another member can be that of their sites.", "r²SCAN+rVV10": 0.05, "HSE06-D3(BJ)": 0.09, "rev-vdW-DF2": 0.06, "RPBE": -0.33, "ωB97M-V": 0.12}, {"member": "hydroxylated monoclinic HfO₂(-111), with 2.3 terminal OH and 2.3 bridging OH per nm²", "note": "Its own record lists a doubt.", "r²SCAN+rVV10": 0.08, "HSE06-D3(BJ)": 0.11, "rev-vdW-DF2": 0.08, "RPBE": -0.23, "ωB97M-V": 0.12}, {"member": "α-cristobalite SiO₂(101) with 4.9 single silanols per nm²", "note": "Its own record lists a doubt.", "r²SCAN+rVV10": 0.11, "HSE06-D3(BJ)": 0.12, "rev-vdW-DF2": 0.13, "RPBE": -0.16, "ωB97M-V": 0.15}], "agreement": {"margin": 0.03, "all methods but RPBE": {"on_each_member's_sign": {"agree": 3, "disagree": 0, "too_close_to_tell": 1}, "on_each_pair's_order": {"agree": 0, "disagree": 0, "too_close_to_tell": 6}}, "all methods": {"on_each_member's_sign": {"agree": 0, "disagree": 4}, "on_each_pair's_order": {"agree": 0, "disagree": 0, "too_close_to_tell": 6}}, "HSE06-D3(BJ) against r²SCAN+rVV10": {"on_each_member's_sign": {"agree": 3, "disagree": 0, "too_close_to_tell": 1}, "on_each_pair's_order": {"agree": 0, "disagree": 0, "too_close_to_tell": 6}, "mean_difference": 0.0, "mean_absolute_difference_as_percent_of_the_mean_size": 50.0, "mean_absolute_difference_in_changes_between_members_as_percent_of_their_mean_size": null}, "rev-vdW-DF2 against r²SCAN+rVV10": {"on_each_member's_sign": {"agree": 3, "disagree": 0, "too_close_to_tell": 1}, "on_each_pair's_order": {"agree": 1, "disagree": 0, "too_close_to_tell": 5}, "mean_difference": -0.0125, "mean_absolute_difference_as_percent_of_the_mean_size": 34.4, "mean_absolute_difference_in_changes_between_members_as_percent_of_their_mean_size": null}, "ωB97M-V against r²SCAN+rVV10": {"on_each_member's_sign": {"agree": 4, "disagree": 0}, "on_each_pair's_order": {"agree": 0, "disagree": 0, "too_close_to_tell": 6}, "mean_difference": 0.055, "mean_absolute_difference_as_percent_of_the_mean_size": 68.7, "mean_absolute_difference_in_changes_between_members_as_percent_of_their_mean_size": null}, "RPBE against r²SCAN+rVV10": {"on_each_member's_sign": {"agree": 0, "disagree": 4}, "on_each_pair's_order": {"agree": 1, "disagree": 0, "too_close_to_tell": 5}, "mean_difference": -0.353, "mean_absolute_difference_as_percent_of_the_mean_size": 440.6, "mean_absolute_difference_in_changes_between_members_as_percent_of_their_mean_size": null}}}]}